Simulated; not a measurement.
{"formula": "RbPb3Br7", "space_group": "C2/m", "property": "band gap", "method": {"name": "HSE06, without phonons or spin–orbit coupling, but for the values that name the coupling", "program": "dft", "known_error": "In our tests on ten halides of Tl or Pb, HSE06 without spin–orbit coupling missed the measured gap by 0.3 eV on average, either way."}, "notes": ["HSE06's band edges were sought on its k-mesh, at points where the ground state's bands lie at or near their edges, and where its own levels pointed to a narrower gap. So a place that symmetry doesn't fix is usually taken from those bands, and is only rough.", "The change that spin–orbit coupling makes to the gap is from HSE06 made self-consistent with it.", "In our tests on five halides of Tl or Pb, HSE06's gap with the coupling was 0.4 to 1.0 eV narrower than the measured one.", "Coordinates of k are in the reciprocal axes of the conventional cell."], "structure": {"cell": {"a": 9.478, "b": 11.106, "c": 7.329, "beta": 106.29}, "sites": [["Rb", "2a", 0, 0, 0], ["Pb", "2b", 0, 0.5, 0], ["Pb", "4h", 0, 0.2717, 0.5], ["Br", "2c", 0, 0, 0.5], ["Br", "4i", 0.3416, 0, 0.2992], ["Br", "8j", 0.1802, 0.2938, 0.2165]], "relaxed_in": "r²SCAN+rVV10", "starting_structure": "a calculated one from the Alexandria database"}, "values": {"band_gap_eV": 3.32, "gap_type": "indirect", "valence_top_at": "near k = (0.11, 0.78, −0.11)", "conduction_bottom_at": "near k = (0, 0.39, 0.5)", "least_direct_gap_eV": 3.46, "least_direct_gap_at": "zone-boundary point k = (0.5, 0.5, 0)", "band_gap_with_spin_orbit_eV": 2.84, "least_direct_gap_with_spin_orbit_eV": 2.88}, "ground_state": {"method": "r²SCAN+rVV10", "program": "dft", "energy_above_hull_meV_per_atom": 50, "band_gap_eV": 2.89, "band_gap_with_spin_orbit_eV": 2.41, "magnetic_order": "none"}, "run_times": {"this_property": ["HSE06 single point with band energies, 2 runs (11 atoms): 23 s (12 k-points, bands at 3 k-points) and 31 s (24 k-points, bands at 6 k-points) on 16 vCPUs (Intel Xeon).", "HSE06+SOC single point with band energies (11 atoms, 12 k-points, bands at 3 k-points): 2.6 min on 16 vCPUs (Intel Xeon).", "Together these used 56 vCPU-minutes."]}}